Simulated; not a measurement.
{"material": "amorphous P₀.₉Ga₀.₁O₂.₄ on Ge", "family": "amorphous insulators on silicon, germanium and other cubic channels", "design": {"channel": "Ge", "host": "P", "guest": "Ga", "share": 0.1, "nitrogen": 0}, "what": "one cell of amorphous P₀.₉Ga₀.₁O₂.₄", "formula": "Ga3O77P29", "method": "Quenched from the melt with the learned potential PET-MAD, which also gave the vibrations, and relaxed with its cell in r²SCAN (our DFT code). The gap with vibrations is from one snapshot, so its difference from the gap at rest is noisy. A gap is at Γ. It passes over one filled level for every 20 anions, and up to as many empty ones that are spread over fewer than ten atoms. The optical permittivity is from r²SCAN in VASP.", "check_against_measurements": {"summary": "This method failed its check, against internal photoemission from one group on 12 channels and photoemission from seven groups on silicon. Between channels, a change in the insulator's conduction edge over the channel's valence edge was 0.68 eV off (root mean square), where 0.5 was allowed and predicting no change gives 0.70. A change of insulator was 0.69 eV off for electrons, against 0.64, and 0.87 for holes, against 0.92. Without silica, both were about twice as far off as predicting no change. Against internal photoemission, the conduction edges of insulators other than silica lay 0.5 eV too low on silicon, on average, and 0.5 eV too high on germanium. Barriers for holes were 0.7 eV too high on average, and Al₂O₃'s and HfO₂'s on silicon 0.9 to 2.3 eV too high. Nine of the alloy channels weren't compared, SiGe among them. The channel's gap, which the barrier for electrons subtracts, is unchecked, as are the density, the permittivity and the bonds.", "properties": {}}, "caveats": ["By our own rule, a cell is partly crystallised if its cations' strongest Bragg peak is over half a perfect crystal's. Glassy ones have 0.15 to 0.4 of it, and some lie between.", "The hybrid's gaps of these glasses can miss those of real films by about 2 eV either way. Silica's is 9.9 eV against a measured 8.9 (Afanas'ev and Stesmans, 2000)."], "quench_ps": 14.7, "partly_crystallised": false, "density_g_cm3": 1.976, "optical_permittivity_zz": 1.966, "gap_ev": {"r2scan": 4.76, "hse06": 5.952, "dielectric_dependent_pbe0": 9.577, "dielectric_dependent_pbe0_with_vibrations": 8.882}, "cations": {"Ga": {"anions_around": 5.333, "median_bond_angstrom": 1.936}, "P": {"anions_around": 4.0, "median_bond_angstrom": 1.57}}, "largest_force_left_ev_angstrom": 0.16, "structure_from_learned_potential": {"lattice_angstrom": [[12.507, 0.0, 0.0], [0.0, 12.507, 0.0], [0.0, 0.0, 12.507]], "sites_fractional": [["O", 0.9947, 0.6806, 0.4541], ["O", 0.1489, 0.604, 0.061], ["O", 0.9896, 0.2712, 0.6574], ["P", 0.9598, 0.5923, 0.3589], ["P", 0.7496, 0.0876, 0.1997], ["O", 0.4664, 0.4876, 0.9239], ["O", 0.6349, 0.6199, 0.8423], ["P", 0.3684, 0.6198, 0.2536], ["P", 0.7235, 0.324, 0.5052], ["O", 0.367, 0.49, 0.2371], ["P", 0.1007, 0.3291, 0.6259], ["O", 0.4625, 0.2951, 0.78], ["O", 0.004, 0.1864, 0.0261], ["P", 0.2133, 0.3353, 0.8438], ["P", 0.7443, 0.7529, 0.557], ["P", 0.1178, 0.2071, 0.4222], ["O", 0.025, 0.5761, 0.8114], ["O", 0.06, 0.7561, 0.6292], ["P", 0.8758, 0.3166, 0.6839], ["O", 0.7347, 0.144, 0.3111], ["O", 0.2937, 0.4472, 0.0272], ["O", 0.8744, 0.5289, 0.417], ["O", 0.4364, 0.4035, 0.4185], ["P", 0.6543, 0.1297, 0.4095], ["O", 0.1555, 0.2554, 0.5469], ["O", 0.8238, 0.5999, 0.7895], ["Ga", 0.7264, 0.5398, 0.3949], ["O", 0.4593, 0.6754, 0.2085], ["O", 0.2384, 0.434, 0.3853], ["O", 0.4802, 0.4845, 0.6475], ["O", 0.626, 0.353, 0.5782], ["O", 0.218, 0.1855, 0.3673], ["O", 0.3591, 0.5984, 0.3809], ["O", 0.1183, 0.7915, 0.1432], ["P", 0.6823, 0.1773, 0.9982], ["O", 0.3864, 0.1087, 0.7525], ["O", 0.1686, 0.3045, 0.7335], ["O", 0.4754, 0.0102, 0.0756], ["O", 0.6257, 0.0738, 0.9483], ["P", 0.7045, 0.6051, 0.7483], ["O", 0.2536, 0.7592, 0.6754], ["O", 0.1327, 0.3613, 0.9268], ["O", 0.15, 0.4173, 0.2062], ["O", 0.8479, 0.3129, 0.0771], ["P", 0.1281, 0.4229, 0.3236], ["O", 0.7238, 0.2024, 0.4948], ["O", 0.266, 0.9957, 0.8719], ["O", 0.9896, 0.4503, 0.05], ["O", 0.9339, 0.5959, 0.6258], ["P", 0.3613, 0.9957, 0.8067], ["O", 0.3322, 0.7896, 0.8551], ["O", 0.7365, 0.9731, 0.197], ["Ga", 0.1373, 0.4555, 0.0594], ["O", 0.472, 0.7023, 0.9733], ["O", 0.2893, 0.7485, 0.0437], ["P", 0.4053, 0.2081, 0.8289], ["O", 0.376, 0.914, 0.7125], ["O", 0.4463, 0.1593, 0.9379], ["O", 0.672, 0.1581, 0.1244], ["O", 0.1637, 0.935, 0.6224], ["O", 0.7026, 0.7008, 0.6672], ["O", 0.0703, 0.5271, 0.3621], ["P", 0.6968, 0.5544, 0.1344], ["O", 0.8039, 0.0022, 0.6176], ["O", 0.2859, 0.2382, 0.8726], ["O", 0.4723, 0.9751, 0.8712], ["O", 0.6812, 0.854, 0.5515], ["O", 0.9405, 0.6483, 0.2596], ["P", 0.9341, 0.5504, 0.7455], ["P", 0.6926, 0.9869, 0.5862], ["P", 0.8995, 0.4213, 0.1258], ["P", 0.3477, 0.4878, 0.9279], ["O", 0.2941, 0.4313, 0.8263], ["O", 0.7378, 0.6868, 0.4594], ["P", 0.1787, 0.8262, 0.5848], ["O", 0.455, 0.7245, 0.7031], ["O", 0.7247, 0.3834, 0.4027], ["P", 0.582, 0.4742, 0.5946], ["O", 0.5944, 0.0144, 0.6432], ["P", 0.5025, 0.0479, 0.9703], ["O", 0.6837, 0.6559, 0.0667], ["O", 0.2021, 0.7807, 0.4804], ["O", 0.8648, 0.1332, 0.1665], ["P", 0.3561, 0.7126, 0.9481], ["O", 0.2539, 0.6602, 0.2218], ["O", 0.3065, 0.6059, 0.9035], ["P", 0.3582, 0.4687, 0.3644], ["O", 0.9021, 0.4306, 0.7357], ["O", 0.0886, 0.443, 0.6053], ["O", 0.8677, 0.7765, 0.5827], ["O", 0.0197, 0.1466, 0.4386], ["O", 0.8072, 0.2521, 0.75], ["O", 0.6839, 0.504, 0.6816], ["O", 0.0721, 0.3296, 0.377], ["P", 0.1876, 0.7033, 0.1182], ["O", 0.8078, 0.5035, 0.0968], ["O", 0.6415, 0.2787, 0.9615], ["O", 0.606, 0.4845, 0.0887], ["P", 0.3613, 0.7877, 0.7272], ["P", 0.8942, 0.1962, 0.0595], ["Ga", 0.5718, 0.5888, 0.9813], ["O", 0.92, 0.4088, 0.2401], ["O", 0.6785, 0.0187, 0.4562], ["O", 0.6121, 0.5364, 0.4957], ["O", 0.5473, 0.1688, 0.3914], ["O", 0.8294, 0.3514, 0.5695], ["O", 0.8054, 0.1513, 0.9779], ["O", 0.696, 0.5663, 0.2549], ["P", 0.9702, 0.7038, 0.5707]]}, "structure_after_r2scan": {"lattice_angstrom": [[12.579, -0.149, 0.56], [-0.149, 13.453, -0.459], [0.56, -0.459, 11.657]], "sites_fractional": [["O", 0.9741, 0.706, 0.4369], ["O", 0.1252, 0.597, 0.0569], ["O", 0.9963, 0.3101, 0.6952], ["P", 0.9467, 0.6073, 0.3536], ["P", 0.8008, 0.0746, 0.2273], ["O", 0.463, 0.4906, 0.9035], ["O", 0.6428, 0.6051, 0.8499], ["P", 0.366, 0.5673, 0.2158], ["P", 0.7316, 0.3119, 0.5301], ["O", 0.353, 0.448, 0.2179], ["P", 0.1108, 0.3363, 0.6294], ["O", 0.4655, 0.2653, 0.7058], ["O", 0.9494, 0.1877, 0.9602], ["P", 0.2301, 0.325, 0.8284], ["P", 0.7502, 0.7829, 0.5944], ["P", 0.0723, 0.2481, 0.3946], ["O", 0.0167, 0.5623, 0.8182], ["O", 0.0719, 0.8024, 0.5906], ["P", 0.8847, 0.361, 0.7072], ["O", 0.7644, 0.1285, 0.3488], ["O", 0.2822, 0.4716, 0.0118], ["O", 0.8636, 0.5491, 0.4257], ["O", 0.3993, 0.3929, 0.425], ["P", 0.6924, 0.0969, 0.4608], ["O", 0.1258, 0.263, 0.5237], ["O", 0.8353, 0.6211, 0.7783], ["Ga", 0.7587, 0.4745, 0.3516], ["O", 0.4519, 0.6051, 0.1367], ["O", 0.2166, 0.4567, 0.3888], ["O", 0.508, 0.512, 0.6475], ["O", 0.6506, 0.3792, 0.6059], ["O", 0.1621, 0.2335, 0.3076], ["O", 0.378, 0.5733, 0.3512], ["O", 0.1321, 0.7573, 0.1952], ["P", 0.6452, 0.1385, 0.0889], ["O", 0.3792, 0.0932, 0.7377], ["O", 0.1874, 0.2863, 0.7131], ["O", 0.3772, 0.1185, 0.079], ["O", 0.5726, 0.0689, 0.0105], ["P", 0.7152, 0.6259, 0.7496], ["O", 0.2452, 0.7787, 0.6695], ["O", 0.1462, 0.35, 0.9228], ["O", 0.1319, 0.4252, 0.2012], ["O", 0.8212, 0.318, 0.0641], ["P", 0.1097, 0.4477, 0.328], ["O", 0.6795, 0.2079, 0.5275], ["O", 0.2325, 0.994, 0.8522], ["O", 0.9843, 0.4281, 0.0413], ["O", 0.9842, 0.6331, 0.6246], ["P", 0.3428, 0.9977, 0.8069], ["O", 0.3262, 0.7819, 0.8483], ["O", 0.8599, 0.9843, 0.2257], ["Ga", 0.1277, 0.4572, 0.0479], ["O", 0.4679, 0.6969, 0.9446], ["O", 0.28, 0.7204, 0.0376], ["P", 0.4166, 0.1991, 0.7872], ["O", 0.3852, 0.9116, 0.7172], ["O", 0.4788, 0.1787, 0.8934], ["O", 0.6914, 0.06, 0.1652], ["O", 0.2471, 0.8715, 0.4883], ["O", 0.7044, 0.7342, 0.7135], ["O", 0.0587, 0.551, 0.3596], ["P", 0.6879, 0.5345, 0.1135], ["O", 0.8401, 0.9992, 0.7177], ["O", 0.3049, 0.2418, 0.856], ["O", 0.4303, 0.9992, 0.8993], ["O", 0.7084, 0.8874, 0.6121], ["O", 0.9295, 0.6332, 0.2388], ["P", 0.9444, 0.5695, 0.7305], ["P", 0.7408, 0.0058, 0.6642], ["P", 0.8766, 0.42, 0.1051], ["P", 0.3461, 0.4927, 0.9006], ["O", 0.3046, 0.419, 0.8009], ["O", 0.7329, 0.7208, 0.4913], ["P", 0.2057, 0.7803, 0.5359], ["O", 0.4469, 0.7358, 0.6608], ["O", 0.7644, 0.347, 0.4143], ["P", 0.6096, 0.4908, 0.5836], ["O", 0.6393, 0.0497, 0.712], ["P", 0.4551, 0.0937, 0.9839], ["O", 0.6686, 0.639, 0.0793], ["O", 0.2006, 0.6776, 0.486], ["O", 0.8559, 0.167, 0.1645], ["P", 0.3532, 0.6998, 0.9257], ["O", 0.2564, 0.6136, 0.2059], ["O", 0.3121, 0.5989, 0.8633], ["P", 0.3421, 0.4557, 0.3589], ["O", 0.9086, 0.4701, 0.6617], ["O", 0.1308, 0.4423, 0.623], ["O", 0.8777, 0.7892, 0.6178], ["O", 0.9704, 0.1958, 0.4144], ["O", 0.8237, 0.3609, 0.8182], ["O", 0.7094, 0.552, 0.6436], ["O", 0.0388, 0.3722, 0.3924], ["P", 0.1841, 0.6765, 0.1263], ["O", 0.8065, 0.5009, 0.0613], ["O", 0.5968, 0.2265, 0.1478], ["O", 0.6092, 0.4693, 0.0487], ["P", 0.3577, 0.7949, 0.7104], ["P", 0.8549, 0.2054, 0.0375], ["Ga", 0.5522, 0.5862, 0.9887], ["O", 0.8706, 0.4233, 0.2341], ["O", 0.7718, 0.0475, 0.5325], ["O", 0.6363, 0.5037, 0.4582], ["O", 0.591, 0.0504, 0.4393], ["O", 0.832, 0.3068, 0.6009], ["O", 0.7459, 0.1574, 0.9979], ["O", 0.6819, 0.5222, 0.2417], ["P", 0.9793, 0.734, 0.566]]}, "run_times": ["r²SCAN and HSE06 on the channel's crystal in our DFT code (8 atoms): 44 s on 16 vCPUs (Intel Xeon).", "melt, quench and vibrations of the glass with PET-MAD, 6 runs (109 atoms): 1,324 to 4,031 s each on 4 vCPUs (AMD EPYC, Intel Xeon).", "r²SCAN relaxation of the glass in our DFT code, 6 runs (109 atoms): 533 to 1,363 s each on 16 vCPUs (AMD EPYC, Intel Xeon).", "levels of the glass in our DFT code, once with HSE06 and twice with dielectric-dependent PBE0, 6 runs (109 atoms): 267 to 585 s each on 16 vCPUs (AMD EPYC, Intel Xeon).", "melt and quench of the insulator on the channel with PET-MAD, 10 runs (240 atoms): 1,392 to 3,915 s each on 16 vCPUs (AMD EPYC).", "r²SCAN relaxation of the stack in our DFT code, 10 runs (240 atoms): 289 to 1,195 s each on 16 vCPUs (AMD EPYC, Intel Xeon)."]}